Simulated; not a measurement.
{"formula": "Ti7MoN8", "space_group": "Fm-3m", "property": "pair of antisites", "of": {"defect": "Mo and Ti on each other's sites", "charge": 0}, "method": {"name": "r²SCAN supercell, relaxed in a fixed cell", "program": "dft", "known_error": "It wasn't checked against measurement; in seven tests a larger cell changed it by up to 0.34 eV, and may change it by more where the two atoms aren't neighbours or leave their sites."}, "notes": ["An element's sites are numbered in the order in which the structure lists them."], "structure": {"cell": {"a": 8.484}, "sites": [["Ti", "4a", 0, 0, 0], ["Ti", "24d", 0, 0.25, 0.25], ["Mo", "4b", 0.5, 0.5, 0.5], ["N", "8c", 0.25, 0.25, 0.25], ["N", "24e", 0.2448, 0, 0]], "relaxed_in": "r²SCAN", "starting_structure": "an ordered model of a disordered alloy, made by putting other elements into a structure from the Materials Project or the Crystallography Open Database and relaxing it with the learned potential PET-OMat"}, "values": {"energy_to_exchange_two_nearby_atoms_eV": null}, "ground_state": {"method": "r²SCAN", "program": "dft", "energy_above_hull_meV_per_atom": 29, "magnetic_order": "none"}, "notes_on_the_results": {"notes": ["Its energy isn't settled. The crystal itself has a lower form, into which the defect lets it relax. With both atoms back on their own sites, the supercell of 96 atoms relaxes to 3 meV per atom under the crystal, or 0.26 eV in all. There Mo has moved furthest, by 0.13 Å, and to within 0.1 Å the space group is Cm. In a metal, so small a gain may come from the sampling of k-points. In a supercell of 96 atoms that repeats every 10.4 Å, the calculation gave −0.09 eV for the exchange of Mo–Ti2 (3.00 Å). The swap is set against the supercell relaxed without it, which lies 0.26 eV under the undistorted crystal. A lone swap's energy in this crystal may be very different, so nothing here counts as a value. A learned potential (PET-OMat) gave DFT its first guess."]}, "run_times": {"this_property": ["The learned potential PET-OMat, relaxations of a supercell with an antisite pair (96 atoms, 2 defect positions): 53 s on 16 vCPUs (AMD EPYC).", "r²SCAN relaxation in a fixed cell, 3 runs (96 atoms, 3×3×3 k-mesh): from 2.1 min to 2.9 min (both of those: 6 steps) on 16 vCPUs (AMD EPYC), summing to 7.8 min.", "r²SCAN single point, 6 runs (96 atoms): from 2.4 min (3×3×3 k-mesh, spin-polarised) to 6.5 min (180 k-points) on 16 vCPUs (AMD EPYC), summing to 28 min.", "r²SCAN single point, 2 runs (16 atoms): 11 s (162 k-points) and 52 s (1,080 k-points) on 4 vCPUs (AMD EPYC).", "Together these used 9.7 vCPU-hours.", "Its runs, timed or not, include those on the perfect crystal."]}}